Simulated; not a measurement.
{"formula": "Y6Si2PSe3", "space_group": "C2/m", "property": "electric field gradients and quadrupole couplings", "method": {"name": "r²SCAN", "program": "dft", "known_error": "In our tests on 74 crystals, 83 quadrupole couplings of various elements lay typically 10% from the measured ones, and within 25% four times in five, though small ones can be far off."}, "notes": ["The gradients are for atoms at rest. Vzz is the tensor's principal value of largest size. A site's number counts its element's sites in the structure's order."], "caution": "Some of these results are doubtful; see the notes after them.", "structure": {"cell": {"a": 17.941, "b": 4.086, "c": 8.233, "beta": 103.8}, "sites": [["Y", "4i", 0.1627, 0, 0.0922], ["Y", "4i", 0.1697, 0, 0.5752], ["Y", "4i", 0.4951, 0, 0.7602], ["Si", "4i", 0.3338, 0, 0.668], ["P", "2a", 0, 0, 0], ["Se", "2c", 0, 0, 0.5], ["Se", "4i", 0.3346, 0, 0.1657]], "relaxed_in": "r²SCAN", "starting_structure": "a calculated one from the Alexandria database"}, "values": {"sites": {"Y1": {"Vzz_1e21_V_per_m2": 2.68, "asymmetry": 0.35}, "Y2": {"Vzz_1e21_V_per_m2": 0.88, "asymmetry": 0.06}, "Y3": {"Vzz_1e21_V_per_m2": -2.47, "asymmetry": 0.17}, "Si": {"Vzz_1e21_V_per_m2": 0.11, "asymmetry": 0.04}, "P": {"Vzz_1e21_V_per_m2": 0.59, "asymmetry": 0.88, "Vzz_axis": "at 55° to its shortest bond (to Y)"}, "Se1": {"Vzz_1e21_V_per_m2": -1.83, "asymmetry": 0.38}, "Se2": {"Vzz_1e21_V_per_m2": -1.56, "asymmetry": 0.27}}}, "ground_state": {"method": "r²SCAN", "program": "dft", "energy_above_hull_meV_per_atom": 3, "magnetic_order": "none"}, "notes_on_the_results": {"notes": ["By Löwdin's projections, P's p orbital along the axis of Vzz holds 1.38 electrons, and the two across it 1.37 each on average. These counts move charge from anions to cations, so they compare only between sites with like neighbours, and to about 0.03 electron. In our tests an imbalance of under 0.2 electron followed the gradient poorly.", "At Y1, Y2, Y3, Si, Se1 and Se2, a coarser mesh of k-points may change the gradient by up to a quarter, or by 0.04 × 10²¹ V/m² where it is small.", "Where the asymmetry is near 1, Vzz's sign and axis say little."]}, "run_times": {"this_property": ["r²SCAN single point with electric field gradients, 2 runs (12 atoms): 11 s (288 k-points) and 19 s (756 k-points) on 16 vCPUs (AMD EPYC).", "r²SCAN single point (12 atoms, 288 k-points): 11 s on 16 vCPUs (AMD EPYC).", "Together these used 11 vCPU-minutes."]}}